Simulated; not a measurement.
{"formula": "LaYAg4", "space_group": "Cmmm", "property": "relaxed structure and formation energy", "method": {"name": "r²SCAN", "program": "dft", "known_error": "On alloys and other crystals with few anions or none in our tests, it missed measured formation enthalpies by 0.05 eV per atom and volumes by 1.5% on average. Its competing phases and elements may have used any of our builds. Put on one zero, their energies agreed within 0.13 meV per atom in nine of ten, but about one magnetic run in fifty ended in another state."}, "notes": ["A learned potential took the relaxation's first steps, and DFT finished it. No distortion of lower symmetry was looked for, except any that an order of spins or orbitals brings, so the crystal may be unstable against one.", "The hull is built from a list of measured and predicted phases of these elements, in the same method. Most of those were relaxed by a learned potential and then loosely by DFT, which in a few left the potential's cell as it was.", "In our tests the cohesive energies of 22 transition metals missed by 0.4 eV per atom on average, and a compound carries its elements' errors in proportion.", "The states at the Fermi level are averaged over about 0.1 eV.", "A label such as Ag1 counts that element's sites, in the structure's order.", "The formation energy is relative to double hcp La, hcp Y (ferromagnetic in r²SCAN, unlike the real metal; the moments lower that metal by about 40 meV per Y atom) and fcc Ag.", "Our list of phases has no other structure of this formula, so none was compared."], "structure": {"cell": {"a": 5.386, "b": 9.45, "c": 5.367}, "sites": [["La", "2a", 0, 0, 0], ["Y", "2c", 0.5, 0, 0.5], ["Ag", "4i", 0, 0.3304, 0], ["Ag", "4j", 0, 0.1791, 0.5]], "relaxed_in": "r²SCAN", "before_relaxation": {"source": "a calculated one from the Alexandria database", "space_group": "Cmmm", "cell": {"a": 5.416, "b": 9.503, "c": 5.417}, "sites": [["La", "2a", 0, 0, 0], ["Y", "2c", 0.5, 0, 0.5], ["Ag", "4i", 0, 0.3315, 0], ["Ag", "4j", 0, 0.1773, 0.5]]}}, "values": {"formation_energy_eV_per_atom": -0.256, "energy_above_hull_meV_per_atom": 52, "cohesive_energy_eV_per_atom": 3.51, "band_gap_eV": 0.0, "states_at_fermi_level_per_eV_per_atom": 0.44, "unenhanced_sommerfeld_coefficient_mJ_per_K2_per_mol_of_atoms": 1.04, "density_g_per_cm3": 8.02, "volume_Å3_per_atom": 22.76, "magnetic_order": "none", "dimensions_of_bonding": 3, "is_polar": false, "nearest_neighbours_Å": {"Ag–Ag": 3.01, "Y–Ag": 3.03, "La–Ag": 3.12}, "neighbours": {"La": "10 Ag (2 at 3.12, 4 at 3.13 and 4 at 3.17 Å) and 4 Y at 3.80 Å", "Y": "10 Ag (2 at 3.03, 4 at 3.13 and 4 at 3.18 Å) and 4 La at 3.80 Å", "Ag1": "5 Ag (2 at 3.04, 2 at 3.09 and 1 at 3.21 Å), 3 La (1 at 3.12 and 2 at 3.13 Å) and 2 Y at 3.13 Å", "Ag2": "5 Ag (2 at 3.01, 2 at 3.04 and 1 at 3.39 Å), 3 Y (1 at 3.03 and 2 at 3.18 Å) and 2 La at 3.17 Å"}, "lowest_mixture_of_other_formulas": [{"formula": "LaAg2", "space_group": "Imma", "share_of_atoms": 0.5, "formation_energy_eV_per_atom": -0.3, "structure_is_from": "the Materials Project"}, {"formula": "YAg2", "space_group": "I4/mmm", "share_of_atoms": 0.5, "formation_energy_eV_per_atom": -0.315, "structure_is_from": "the Materials Project"}], "energy_above_that_mixture_meV_per_atom": 52}, "notes_on_the_results": {"notes": ["No lower state came from starting with parallel spins."]}, "run_times": {"relaxation_and_ground_state": ["The learned potential PET-MAD, first guess at the structure, which DFT may not use (6 atoms): 14 s on 4 vCPUs (AMD EPYC).", "r²SCAN single point, 5 runs (6 atoms): from 8 s (240 k-points, light settings) to 17 s (672 k-points) on 4 vCPUs (AMD EPYC), summing to 60 s.", "r²SCAN relaxation (6 atoms, 288 k-points, 5 steps): 20 s on 4 vCPUs (AMD EPYC).", "r²SCAN single point with band energies (6 atoms, 300 k-points, bands at 274 k-points): 9 s on 16 vCPUs (AMD EPYC).", "Together these used 8.7 vCPU-minutes."]}}